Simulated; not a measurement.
{"series": "surface segregation, as the crystal changes (dopant: P; its sublattice: anion sites; face: (000-1)-2×2 with metal adatoms; cover: none)", "what_changes": "the crystal", "about": "These values are gathered from the members' own records, and the series may have further members that aren't given here. A pair of members is compared in the methods that have both. The methods disagree on it if two put it in opposite orders, each by more than any stated margin, and it's otherwise too close to tell if one is within that margin. Signs are counted likewise. A percentage is null where the mean size is within the margin. Agreement between methods doesn't show that they're right.", "quantities": [{"quantity": "the segregation energy from a deep layer to the lowest site in the outermost layer of the atoms that it replaces, with any cover left in place, in eV", "methods_and_checks": ["Plane-wave PAW DFT on slabs in the DFT code, with no zero-point terms. The structures were relaxed with r²SCAN+rVV10, and any other method is a single point on those. This sort of step missed our check against measurements. Against 6 measured segregation enthalpies on Si(001) and Ge(001), r²SCAN+rVV10 was off by 0.29 eV on average (53% of their mean size), and too low in 4. On the same structures the error was 0.30 eV (53%) in HSE06-D3(BJ), 0.26 eV (47%) in rev-vdW-DF2, 0.28 eV (51%) in RPBE. Of 9 differences over 0.3 eV between those cases, r²SCAN+rVV10 had the right sign in 8, and was off by 0.39 eV (72%) on average. The references are all one laboratory's, from growth that may not have reached equilibrium, and no compound was checked. RPBE has no dispersion term, so can put a state that dispersion binds, as it does a large adsorbed molecule, far too high. The methods' agreement is therefore also counted without it. "], "members": [{"member": "AlN", "r²SCAN+rVV10": -2.66, "HSE06-D3(BJ)": -2.55, "rev-vdW-DF2": -2.43, "RPBE": -2.46, "ωB97M-V": -2.67}, {"member": "GaN", "r²SCAN+rVV10": -1.81, "HSE06-D3(BJ)": -1.77, "rev-vdW-DF2": -1.64, "RPBE": -1.65}], "agreement": {"margin": 0.03, "all methods but RPBE": {"on_each_member's_sign": {"agree": 2, "disagree": 0}, "on_each_pair's_order": {"agree": 1, "disagree": 0}}, "all methods": {"on_each_member's_sign": {"agree": 2, "disagree": 0}, "on_each_pair's_order": {"agree": 1, "disagree": 0}}, "HSE06-D3(BJ) against r²SCAN+rVV10": {"on_each_member's_sign": {"agree": 2, "disagree": 0}, "on_each_pair's_order": {"agree": 1, "disagree": 0}, "mean_difference": 0.075, "mean_absolute_difference_as_percent_of_the_mean_size": 3.4, "mean_absolute_difference_in_changes_between_members_as_percent_of_their_mean_size": 8.2}, "rev-vdW-DF2 against r²SCAN+rVV10": {"on_each_member's_sign": {"agree": 2, "disagree": 0}, "on_each_pair's_order": {"agree": 1, "disagree": 0}, "mean_difference": 0.2, "mean_absolute_difference_as_percent_of_the_mean_size": 8.9, "mean_absolute_difference_in_changes_between_members_as_percent_of_their_mean_size": 7.1}, "RPBE against r²SCAN+rVV10": {"on_each_member's_sign": {"agree": 2, "disagree": 0}, "on_each_pair's_order": {"agree": 1, "disagree": 0}, "mean_difference": 0.18, "mean_absolute_difference_as_percent_of_the_mean_size": 8.1, "mean_absolute_difference_in_changes_between_members_as_percent_of_their_mean_size": 4.7}}}, {"quantity": "the segregation energy from a deep layer to the lowest site in the second outermost layer of the atoms that it replaces, with any cover left in place, in eV", "methods_and_checks": ["Plane-wave PAW DFT on slabs in the DFT code, with no zero-point terms. The structures were relaxed with r²SCAN+rVV10, and any other method is a single point on those. This sort of step missed our check against measurements. Against 6 measured segregation enthalpies on Si(001) and Ge(001), r²SCAN+rVV10 was off by 0.29 eV on average (53% of their mean size), and too low in 4. On the same structures the error was 0.30 eV (53%) in HSE06-D3(BJ), 0.26 eV (47%) in rev-vdW-DF2, 0.28 eV (51%) in RPBE. Of 9 differences over 0.3 eV between those cases, r²SCAN+rVV10 had the right sign in 8, and was off by 0.39 eV (72%) on average. The references are all one laboratory's, from growth that may not have reached equilibrium, and no compound was checked. RPBE has no dispersion term, so can put a state that dispersion binds, as it does a large adsorbed molecule, far too high. The methods' agreement is therefore also counted without it. "], "members": [{"member": "AlN", "r²SCAN+rVV10": -1.57, "HSE06-D3(BJ)": -1.56, "rev-vdW-DF2": -1.52, "RPBE": -1.53, "ωB97M-V": -1.58}, {"member": "GaN", "r²SCAN+rVV10": -1.3, "HSE06-D3(BJ)": -1.35, "rev-vdW-DF2": -1.28, "RPBE": -1.28}], "agreement": {"margin": 0.03, "all methods but RPBE": {"on_each_member's_sign": {"agree": 2, "disagree": 0}, "on_each_pair's_order": {"agree": 1, "disagree": 0}}, "all methods": {"on_each_member's_sign": {"agree": 2, "disagree": 0}, "on_each_pair's_order": {"agree": 1, "disagree": 0}}, "HSE06-D3(BJ) against r²SCAN+rVV10": {"on_each_member's_sign": {"agree": 2, "disagree": 0}, "on_each_pair's_order": {"agree": 1, "disagree": 0}, "mean_difference": -0.02, "mean_absolute_difference_as_percent_of_the_mean_size": 2.1, "mean_absolute_difference_in_changes_between_members_as_percent_of_their_mean_size": 22.2}, "rev-vdW-DF2 against r²SCAN+rVV10": {"on_each_member's_sign": {"agree": 2, "disagree": 0}, "on_each_pair's_order": {"agree": 1, "disagree": 0}, "mean_difference": 0.035, "mean_absolute_difference_as_percent_of_the_mean_size": 2.4, "mean_absolute_difference_in_changes_between_members_as_percent_of_their_mean_size": 11.1}, "RPBE against r²SCAN+rVV10": {"on_each_member's_sign": {"agree": 2, "disagree": 0}, "on_each_pair's_order": {"agree": 1, "disagree": 0}, "mean_difference": 0.03, "mean_absolute_difference_as_percent_of_the_mean_size": 2.1, "mean_absolute_difference_in_changes_between_members_as_percent_of_their_mean_size": 7.4}}}]}